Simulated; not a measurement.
{"material": "amorphous SiO₂/largely crystalline HfO₂ with an oxide layer of 75% Pb and 25% Sm", "family": "dipole layers between amorphous silica and largely crystalline hafnia", "design": {"dopant": "Pb", "codopant": "Sm", "share": 25}, "added_cations_1e14_per_cm2": {"Pb": 5.44, "Sm": 1.81}, "method": "Learned potentials made this structure. NEP89 quenched the two films, and PET-MAD relaxed them, and then, with every mass set to 25 u, melted the middle of the stack at 5000 K, held it at 3200 K for 4.5 ps, cooled it to 1400 K in 9 ps and then to 100 K, and relaxed it. r²SCAN in our DFT code at 500 eV (PAW, Γ point, dipole correction) then relaxed it for up to 12 steps, towards 0.12 eV/Å. Atoms tagged 0 stayed where the potentials put them, and those tagged 2 moved as one body. The undoped stacks' and crystalline oxides' values were calculated beforehand in our DFT code, with the same PAW files. A threshold shift is the vacuum step of a blank, which is the same stack with a layer of HfO₂, less this stack's. The learned potential is poor for open 4f shells, so it melted Y in place of Sm, and only the DFT relaxation tells the two apart. There Sm is trivalent, with its 4f electrons held in the core, so their levels are left out of the gap.", "check_against_measurements": "This method missed its check: for six elements, differences between mean shifts were 0.32 V off, where 0.25 was allowed and predicting no change gives 0.44. That supports a large change's direction, and not its size. The other quantities are unchecked. No measured shift was compared for Pb. No measured shift was compared for Sm.", "limits": "There is no silicon channel, gate metal or fixed charge, and the layer was put at the interface by hand. The potentials have no explicit long-range electrostatics. PET-MAD's energies favour large dipoles more than r²SCAN's do, so it probably exaggerates differences between layers. The slab's free faces can set its gap. The melt's height is fixed by an assumed volume for each oxide, which the added thickness mostly repeats.", "note": "This is one small glass. Its step scatters from glass to glass by 0.6 to 1.2 V, depending on the layer, so only the mean of many is a prediction. A state's shares are as our DFT code divides it among the atoms, and another division would give other shares.", "caution": "Some of these results are doubtful; see the notes after them.", "zero_of_the_shifts": "The blank only adds HfO₂ to HfO₂, which should shift nothing, yet its vacuum step lies 0.26 ± 0.05 V from that of the stack with no layer, for an unknown cause. So the zero of these shifts is unsure by about that much, and those from the blank were mostly more negative than the measured ones.", "threshold_shift_of_all_cells_V": {"mean": -0.701, "standard_error": 0.072, "cells": 126, "mean_from_the_stack_with_no_layer": -0.436}, "r2SCAN": {"vacuum_step_hafnia_less_silica_eV": -0.667, "slab_gap_eV": 3.117, "highest_filled_state_shares": {"O": 0.74, "Si": 0.0, "Hf": 0.03, "Pb": 0.21, "Sm": 0.01}, "lowest_empty_state_shares": {"O": 0.34, "Si": 0.01, "Hf": 0.03, "Pb": 0.62, "Sm": 0.0}, "threshold_shift_V": -0.107, "largest_force_left_eV_per_angstrom": 0.061, "dopants": {"Pb": {"effective_coordination_number": 3.6, "oxygen_bond_angstrom": 2.383, "share_of_its_oxygens_on_Si": 0.32, "share_of_its_oxygens_on_Hf": 0.68}, "Sm": {"effective_coordination_number": 6.33, "oxygen_bond_angstrom": 2.347, "share_of_its_oxygens_on_Si": 0.0, "share_of_its_oxygens_on_Hf": 0.91}}, "Si_O_Si_bridges": 44, "oxygens_on_one_Si": 8, "O_O_bonds": 0}, "structure_from_the_learned_potentials": {"cell_angstrom": [10.5, 10.5, 30.0], "elements": "O O O O O O Si O O O O Si O Si O O O O O O Si Si O O O Si O O Si Si O O Si O O O Si Si O O O Si O Si O Si O O O O O Si Si Si O O Si Si O Si O Si O Si O O O Si O O O Si O O O Hf O O O Hf Hf Hf O O O Hf Hf O O O O O O O O O O O Hf O O Hf O Hf O Hf O O Hf Hf O O Hf O O Hf Hf Hf O O O O O Hf Hf Hf O O O O O O Hf O O O Hf Hf O O Hf Hf O O O Pb O O Sm Pb O Pb O Pb Sm Pb O O O Pb O", "tags": "10001101011011010100010001101011110100110100101110011000110110110010001012112222121121221212222111111221211221212112211222212111121221121112221211111111111111111", "positions_angstrom": [[0.711, 6.726, 13.006], [0.661, 9.747, 8.392], [6.392, 0.08, 6.127], [7.056, 6.276, 8.017], [9.205, 0.91, 12.068], [6.594, 4.39, 9.889], [3.548, 4.322, 8.639], [1.375, 2.149, 15.903], [1.014, 5.761, 5.769], [2.221, 8.709, 10.379], [6.061, 7.642, 13.194], [2.032, 4.522, 6.068], [3.43, 7.017, 11.689], [6.439, 9.267, 10.148], [0.21, 8.219, 6.274], [8.685, 1.939, 9.638], [8.786, 9.761, 7.117], [3.672, 5.319, 9.87], [6.623, 9.384, 8.542], [3.448, 2.837, 9.286], [7.683, 5.137, 8.948], [3.563, 8.608, 11.321], [4.848, 4.446, 7.67], [6.923, 8.059, 6.192], [3.56, 4.6, 5.416], [10.322, 6.374, 9.766], [5.165, 3.901, 12.246], [0.083, 6.417, 8.181], [1.649, 10.03, 9.654], [8.781, 2.547, 8.141], [7.202, 7.975, 10.8], [2.436, 4.797, 12.33], [0.721, 0.891, 15.096], [3.538, 9.49, 12.655], [0.452, 0.403, 6.014], [1.048, 1.037, 13.454], [10.4, 6.648, 6.57], [6.131, 1.59, 6.695], [1.174, 5.709, 10.351], [8.706, 7.484, 12.889], [1.228, 3.154, 5.619], [1.536, 5.441, 13.568], [7.602, 1.926, 7.254], [0.953, 1.858, 6.58], [10.174, 7.708, 10.687], [5.069, 4.354, 6.063], [8.879, 5.652, 9.958], [4.88, 9.0, 10.457], [7.382, 2.72, 11.752], [2.431, 1.623, 7.19], [10.278, 2.245, 7.634], [0.222, 0.316, 12.253], [8.054, 1.416, 11.032], [3.51, 1.493, 8.382], [5.62, 2.829, 5.743], [5.017, 1.381, 7.848], [7.252, 7.171, 12.234], [6.581, 4.135, 11.506], [8.871, 6.285, 6.084], [2.646, 5.75, 11.029], [0.934, 0.45, 10.793], [7.275, 6.494, 6.425], [7.16, 5.524, 12.149], [10.184, 7.78, 12.318], [2.263, 4.556, 7.68], [8.531, 4.134, 8.01], [7.006, 0.186, 10.777], [10.399, 9.663, 6.947], [6.222, 5.468, 5.67], [3.064, 0.186, 9.191], [0.11, 9.271, 12.717], [7.186, 9.444, 7.006], [7.344, 1.373, 20.813], [3.943, 10.263, 24.571], [0.58, 9.234, 20.315], [7.592, 0.745, 15.081], [9.18, 2.617, 22.57], [7.44, 7.823, 24.526], [7.445, 10.266, 24.574], [5.691, 3.864, 24.154], [5.729, 2.836, 20.448], [7.442, 1.206, 23.049], [9.36, 6.921, 18.784], [7.224, 10.357, 16.747], [3.941, 2.57, 24.521], [9.355, 8.066, 20.424], [3.946, 6.451, 23.048], [9.192, 0.087, 22.76], [2.52, 1.511, 18.872], [3.94, 5.014, 24.579], [0.385, 1.841, 20.789], [2.186, 2.61, 22.569], [0.446, 5.01, 24.584], [9.188, 7.864, 22.568], [5.694, 0.088, 22.757], [5.41, 6.703, 18.907], [9.52, 4.271, 19.232], [2.256, 6.792, 18.787], [2.299, 2.67, 20.48], [7.43, 7.088, 20.821], [7.069, 2.502, 15.55], [5.695, 9.116, 24.146], [5.688, 2.614, 22.566], [3.847, 5.301, 19.216], [7.441, 5.015, 24.583], [8.984, 2.697, 20.37], [6.01, 0.353, 13.887], [0.436, 2.568, 24.524], [9.19, 3.865, 24.158], [5.528, 7.942, 20.433], [5.694, 5.335, 22.764], [4.032, 1.385, 20.943], [7.442, 6.454, 23.054], [3.877, 6.664, 20.928], [2.646, 9.372, 18.482], [2.196, 9.113, 24.147], [0.446, 6.448, 23.051], [7.318, 0.332, 18.681], [7.41, 3.969, 20.694], [2.202, 7.86, 22.562], [7.435, 2.572, 24.527], [3.95, 7.821, 24.519], [9.194, 5.338, 22.772], [2.2, 8.071, 20.385], [3.942, 1.202, 23.046], [2.118, 4.02, 15.915], [0.508, 6.685, 20.885], [3.846, 9.22, 20.768], [3.986, 3.897, 20.737], [0.451, 7.819, 24.518], [1.853, 4.347, 19.596], [2.194, 5.332, 22.761], [9.193, 9.117, 24.152], [4.032, 3.268, 15.004], [8.565, 9.59, 19.5], [0.444, 10.26, 24.577], [0.466, 5.625, 18.879], [4.025, 0.141, 19.315], [3.581, 4.535, 17.311], [2.19, 0.084, 22.758], [0.441, 1.2, 23.051], [2.192, 3.864, 24.154], [5.783, 9.53, 19.198], [5.695, 7.863, 22.562], [2.666, 5.831, 14.706], [0.57, 0.28, 18.515], [1.286, 10.04, 15.785], [8.644, 1.875, 18.528], [5.516, 3.352, 16.914], [4.878, 5.318, 14.086], [5.599, 4.18, 18.929], [2.288, 8.197, 16.573], [5.519, 1.591, 18.65], [4.847, 9.053, 14.348], [7.444, 5.522, 19.02], [4.209, 1.92, 13.141], [0.754, 4.284, 14.318], [0.78, 5.068, 17.011], [9.585, 0.931, 15.15], [9.069, 3.555, 16.519], [7.258, 4.758, 16.986]]}, "structure_after_r2SCAN": {"cell_angstrom": [10.5, 10.5, 30.0], "elements": "O O O O O O Si O O O O Si O Si O O O O O O Si Si O O O Si O O Si Si O O Si O O O Si Si O O O Si O Si O Si O O O O O Si Si Si O O Si Si O Si O Si O Si O O O Si O O O Si O O O Hf O O O Hf Hf Hf O O O Hf Hf O O O O O O O O O O O Hf O O Hf O Hf O Hf O O Hf Hf O O Hf O O Hf Hf Hf O O O O O Hf Hf Hf O O O O O O Hf O O O Hf Hf O O Hf Hf O O O Pb O O Sm Pb O Pb O Pb Sm Pb O O O Pb O", "tags": "10001101011011010100010001101011110100110100101110011000110110110010001012112222121121221212222111111221211221212112211222212111121221121112221211111111111111111", "positions_angstrom": [[0.628, 6.779, 12.87], [0.661, 9.747, 8.392], [6.392, 0.08, 6.127], [7.056, 6.276, 8.017], [9.146, 0.927, 11.998], [6.57, 4.4, 9.866], [3.548, 4.322, 8.639], [0.97, 2.256, 15.897], [1.014, 5.761, 5.769], [2.193, 8.689, 10.335], [5.983, 7.694, 13.19], [2.032, 4.522, 6.068], [3.43, 7.033, 11.673], [6.394, 9.288, 10.144], [0.21, 8.219, 6.274], [8.656, 1.954, 9.628], [8.786, 9.761, 7.117], [3.64, 5.338, 9.855], [6.623, 9.384, 8.542], [3.448, 2.837, 9.286], [7.683, 5.137, 8.948], [3.517, 8.628, 11.305], [4.848, 4.446, 7.67], [6.923, 8.059, 6.192], [3.56, 4.6, 5.416], [10.292, 6.397, 9.758], [5.058, 3.88, 12.167], [0.083, 6.417, 8.181], [1.641, 10.036, 9.653], [8.781, 2.547, 8.141], [7.131, 7.984, 10.787], [2.402, 4.85, 12.332], [0.381, 0.985, 15.069], [3.402, 9.509, 12.626], [0.452, 0.403, 6.014], [0.881, 1.08, 13.468], [10.4, 6.648, 6.57], [6.131, 1.59, 6.695], [1.143, 5.745, 10.354], [8.623, 7.487, 12.844], [1.228, 3.154, 5.619], [1.373, 5.49, 13.487], [7.602, 1.926, 7.254], [0.953, 1.858, 6.58], [10.096, 7.768, 10.61], [5.069, 4.354, 6.063], [8.868, 5.647, 9.966], [4.833, 9.045, 10.452], [7.324, 2.744, 11.733], [2.431, 1.623, 7.19], [10.278, 2.245, 7.634], [0.143, 0.341, 12.224], [7.985, 1.446, 11.006], [3.51, 1.493, 8.382], [5.62, 2.829, 5.743], [5.017, 1.381, 7.848], [7.151, 7.186, 12.228], [6.494, 4.141, 11.486], [8.871, 6.285, 6.084], [2.619, 5.784, 11.015], [0.936, 0.458, 10.798], [7.275, 6.494, 6.425], [7.038, 5.542, 12.135], [10.076, 7.827, 12.243], [2.263, 4.556, 7.68], [8.531, 4.134, 8.01], [6.94, 0.217, 10.75], [10.399, 9.663, 6.947], [6.222, 5.468, 5.67], [3.064, 0.186, 9.191], [0.008, 9.302, 12.676], [7.186, 9.444, 7.006], [6.83, 1.584, 20.714], [3.414, 10.502, 24.476], [0.087, 9.458, 20.214], [7.252, 0.904, 14.994], [8.65, 2.856, 22.474], [6.91, 8.062, 24.43], [6.916, 10.505, 24.478], [5.161, 4.104, 24.058], [5.216, 3.057, 20.369], [6.912, 1.445, 22.953], [8.911, 7.175, 18.66], [6.745, 10.598, 16.666], [3.411, 2.81, 24.425], [8.866, 8.293, 20.323], [3.416, 6.69, 22.952], [8.663, 0.326, 22.664], [2.009, 1.712, 18.793], [3.41, 5.253, 24.484], [-0.141, 2.078, 20.694], [1.656, 2.85, 22.473], [-0.084, 5.249, 24.488], [8.658, 8.104, 22.472], [5.165, 0.327, 22.661], [4.853, 6.945, 18.782], [9.051, 4.489, 19.143], [1.753, 7.007, 18.652], [1.769, 2.892, 20.386], [6.914, 7.356, 20.711], [6.708, 2.682, 15.308], [5.165, 9.355, 24.05], [5.159, 2.853, 22.47], [3.346, 5.492, 19.118], [6.911, 5.254, 24.488], [8.472, 2.921, 20.266], [5.739, 0.427, 13.778], [-0.094, 2.807, 24.428], [8.66, 4.104, 24.062], [5.0, 8.152, 20.335], [5.164, 5.574, 22.668], [3.506, 1.614, 20.86], [6.913, 6.693, 22.958], [3.349, 6.875, 20.823], [2.159, 9.566, 18.412], [1.666, 9.352, 24.051], [-0.083, 6.687, 22.955], [6.814, 0.54, 18.618], [6.907, 4.183, 20.619], [1.672, 8.099, 22.466], [6.905, 2.811, 24.431], [3.42, 8.06, 24.424], [8.664, 5.577, 22.676], [1.689, 8.279, 20.293], [3.412, 1.441, 22.95], [1.698, 4.134, 15.861], [0.001, 6.907, 20.775], [3.33, 9.44, 20.707], [3.469, 4.112, 20.643], [-0.079, 8.058, 24.422], [1.352, 4.573, 19.495], [1.664, 5.572, 22.665], [8.664, 9.356, 24.056], [3.643, 3.338, 14.896], [8.101, 9.829, 19.392], [-0.086, 10.499, 24.481], [-0.024, 5.837, 18.733], [3.517, 0.35, 19.26], [3.116, 4.672, 17.231], [1.661, 0.324, 22.662], [-0.088, 1.439, 22.955], [1.662, 4.103, 24.058], [5.28, 9.738, 19.124], [5.165, 8.102, 22.466], [2.386, 5.907, 14.701], [0.102, 0.457, 18.355], [0.873, 10.144, 15.828], [8.032, 2.164, 18.404], [5.075, 3.408, 16.819], [4.613, 5.348, 13.974], [5.102, 4.39, 18.848], [1.993, 8.318, 16.528], [4.999, 1.774, 18.595], [4.71, 9.075, 14.333], [6.962, 5.756, 18.889], [3.914, 1.981, 13.048], [0.512, 4.332, 14.136], [0.318, 5.203, 16.882], [9.25, 1.022, 15.021], [8.603, 3.734, 16.39], [6.78, 4.92, 16.811]]}, "notes_on_the_results": {"known_limit": "Where our DFT code holds a lanthanide's 4f shell in the core, it uses pslibrary's PAW files with an added f projector. That projector was set by agreement with VASP, so a repeat in VASP isn't wholly independent. "}, "run_times": ["melt and quench of 2 cells with the learned potential PET-MAD, 64 runs (161 atoms): 2,015 to 6,331 s each on 4 vCPUs (AMD EPYC, Intel Xeon).", "r²SCAN relaxation in our DFT code, 127 runs (161 atoms): 126 to 974 s each on 16 vCPUs (AMD EPYC, Intel Xeon).", "HSE06 single point in our DFT code, 4 runs (161 atoms): 677 to 1,255 s each on 16 vCPUs (AMD EPYC, Intel Xeon)."]}